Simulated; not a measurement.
{"formula": "Cs3ScBi2", "space_group": "Ibam", "property": "orbital make-up of the electronic states", "method": {"name": "r²SCAN+rVV10, with Löwdin's projections of the states", "program": "our DFT code", "known_error": "In our tests on 61 crystals, our DFT code and VASP agreed within 0.05 eV on a centre and 1 point on a share nine times in ten, but another choice of orbitals often changes a share by 10 to 60% of itself, and typically moves a centre by 0.1 eV, or by 0.3 for an early metal's d and 0.7 for a metal's p."}, "notes": ["Our DFT code projects the states on free atoms' orbitals, made orthogonal by Löwdin's method, and our own script averages over energy, so counts and shares are approximate.", "A shell's centre is the mean energy of the middle 80% of its filled states, over all its element's atoms, and its marks are the means around their 10% and 90% points. Its count includes its share of the bonds, so a formally empty shell has one too.", "Energies are from the valence-band top, and states are counted down to −17 eV. A shell may have gaps between its marks, so its centre is a mean and needn't be a level. Weight in a distant band can pull a mark far out, and the centre too.", "The shares of the highest filled and the lowest empty state are means over any states that are degenerate with them. Those within 0.3 eV can differ, since a flatter band nearby can outweigh that state.", "The empty d shell of Cs isn't projected on, so the other atoms' shares take in part of that weight.", "The d shell of Sc is wide enough to take in part of the neighbours' states, so its weight in the filled states can be too high.", "These states are calculated without spin–orbit coupling, which would split Bi 6p and Cs 5p, and could mix or swap the make-up of the band edges.", "The remaining notes are on the crystal's structure and ground state.", "The ground state's two gaps alone don't show whether spin–orbit coupling has inverted the bands.", "Without spin–orbit coupling, the gap in r²SCAN+rVV10 of a compound of Pb, Bi or Po can be far wider than the real one, as it is in PbTe and Bi₂Te₃.", "With spin–orbit coupling a gap in r²SCAN+rVV10 is usually too narrow, unless the bands are inverted, so it needn't be nearer the real one than the gap without."], "caution": "Some of these results are doubtful; see the notes after them.", "values": {"filled_shells": {"Cs 5p": {"electrons_per_atom": 6.0, "centre_eV": -9.95, "lower_mark_eV": -10.5, "upper_mark_eV": -9.5}, "Sc 3d": {"electrons_per_atom": 1.6, "centre_eV": -1.04, "lower_mark_eV": null, "upper_mark_eV": -0.7}, "Bi 6s": {"electrons_per_atom": 1.8, "centre_eV": -9.73, "lower_mark_eV": -10.6, "upper_mark_eV": -9.2}, "Bi 6p": {"electrons_per_atom": 4.5, "centre_eV": -1.1, "lower_mark_eV": -2.1, "upper_mark_eV": -0.6}}, "shares_within_0.3_eV_of_the_valence_band_top_percent": {"Bi 6p": 88, "Sc 3d": 4, "the rest": 8}, "shares_within_0.3_eV_of_the_conduction_band_bottom_percent": {"Sc 3d": 22, "Bi 6s": 9, "Bi 6p": 2, "the rest": 66}, "shares_of_the_highest_filled_state_percent": {"Bi 6p": 92, "Sc 3d": 1, "the rest": 7}, "shares_of_the_lowest_empty_state_percent": {"Bi 6s": 15, "Sc 3d": 7, "Bi 6p": 1, "the rest": 77}}, "structure": {"cell": {"a": 9.112, "b": 16.795, "c": 7.61}, "sites": [["Cs", "4a", 0, 0, 0.25], ["Cs", "8j", 0.2248, 0.321, 0], ["Sc", "4b", 0.5, 0, 0.25], ["Bi", "8j", 0.1791, 0.5932, 0]], "relaxed_in": "r²SCAN+rVV10", "starting_structure": "a guess, made by putting other elements into another crystal's structure, and relaxing or resizing it with learned potentials"}, "ground_state": {"method": "r²SCAN+rVV10", "program": "our DFT code", "energy_above_hull_meV_per_atom": 0, "magnetic_order": "none"}, "notes_on_the_results": {"notes": ["Part of Sc 3d lies far down, among the s bands, which pull its lower mark down to −4.5 eV, so that isn't given as a value.", "The highest energy at which Cs 5p holds most of the states is −9.42 eV, with no empty range between that and the next filled states.", "The rest of the states lies in shells that aren't named, such as most elements' outer s, or in no orbital, as between the atoms. At the conduction-band bottom it is so large that the named shells are a poor description. Most metals' empty p shells aren't projected on, so their neighbours' counts and shares take in part of that weight."]}, "run_times": {"this_property": ["Our DFT code, r²SCAN+rVV10 single point with density of states (12 atoms, 5×5×5 k-mesh, 8×8×8 k-mesh for the density of states): 60 s on 16 vCPUs (Intel Xeon)."]}}